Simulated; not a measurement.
{"fragment": "cyclo[CH2CH2CH2CH2CH]", "formula": "C5H9", "face": "NiSi(010)", "about": "Part of a network of reactions for the thermal atomic layer deposition of NiSi on itself. The slab was cut from the crystal at rev-vdW-DF2's lattice (a = 5.156, b = 3.364, c = 5.600 Å), and is 6.7 Å thick, with its lowest 40% of atoms held and Ni and Si outermost. In rev-vdW-DF2 its surface energy is 16% above that of the lowest face that was tried, (111), at chemical potentials midway between those of the film's equilibria with its two neighbouring solids. In rev-vdW-DF2's tests of this slab with Cl, CO and an adatom, a finer k-mesh than the energies' moved an energy of adsorption by up to 0.01 eV (0.9%), a wider cell (where the site was the same) by 0.05 eV (3.9%), and more held layers by 0.03 eV (2.3%), where the percentages are of those energies' mean size. Large adsorbates in the wide cell also shift the top atoms sideways, by up to 0.5 Å, which those tests don't cover. ", "method": "Plane-wave PAW DFT. rev-vdW-DF2 made the structures and vibrations, from starts that learned potentials proposed, and r²SCAN+rVV10, optB88-vdW and RPBE are single points on those structures. optB88-vdW is close kin to rev-vdW-DF2, so their agreement shows little, and RPBE has no dispersion, so it binds large fragments too weakly. A star marks what is adsorbed. Each fragment is alone in its cell on a clean face, where a film that grows is crowded and rough. Energies are electronic, with no zero-point energy unless they say so. The slab is Ni40Si40, with its lowest 32 atoms held, in a cell of 1.16 nm² by 25 Å, with a dipole correction. Its k-mesh is 2×2 shifted for structures and 3×3 shifted for energies, which are extrapolated from a Gaussian smearing of 0.2 eV. Each energy had a search for lower electronic states. rev-vdW-DF2's also tested for a magnet, and the other methods have spin only where it found one. Free molecules and solids were relaxed in rev-vdW-DF2 too, in cells and meshes of their own, and each method has one cutoff for them and the slab. Atoms count as bonded within 1.22 times the sum of their covalent radii plus 0.1 Å, and hollows of different stacking aren't told apart. Wavenumbers are with the slab held still, so by the reduced mass the stretch of a bond to one of its atoms is too low, by up to about half where that atom is much the lighter.", "search": "The learned potential PET-MAD relaxed 112 starts, which were made by docking it at random sites. It then tried 96 changes to the lowest. Another learned potential relaxed 144 more starts. DFT relaxed 5 of the proposed structures.", "known_errors": ["Against 9 binding energies of H, O and small molecules on Ru, Rh and Ir, derived from measurements, the mean absolute error was 0.33 eV (29% of the mean size) in rev-vdW-DF2, 0.49 (43%) in r²SCAN+rVV10, 0.33 (29%) in optB88-vdW and 0.29 (25%) in RPBE. In rev-vdW-DF2, all of them were too strong. RPBE's error is mostly that of NH₃ and two alkanes, which it binds too weakly or not at all. In rev-vdW-DF2, 7 differences between them of over 0.2 eV (0.61 on average) were 25% off, and 100% had the right sign. So rev-vdW-DF2 missed our pass mark (0.2 eV and 25%, with differences under 50% off and 85% right in sign). Trends between faces are barely tested. No measured case had a halogen, a precursor or a large ligand, or was on Mo or a compound.", "A random 75 early fragments were searched again, about three times as hard and from another seed. In rev-vdW-DF2 that found a state over 0.1 eV lower (3% of a mean formation energy) in 6 of them, by at most 0.8 eV. The larger ones among them had had about 50 to 65 starts on PET-MAD, where later ones have 112."], "formation_energy_eV": {"reaction": "5 CH4(g) → cyclo[CH2CH2CH2CH2CH]* + 5.5 H2(g)", "rev-vdW-DF2": 2.89, "r²SCAN+rVV10": 3.2, "optB88-vdW": 2.86, "RPBE": 4.47, "range": "1.61 eV, 48% of their mean size (0.34 eV without RPBE)", "signs": "agree"}, "in_rev-vdW-DF2": {"bonded": "C to 1 Si", "bonds_to_the_slab_Å": {"C1–Si(s)": [1.92]}, "own_bonds_Å": {"C1–C3": 1.56, "C3–C6": 1.54, "C6–C9": 1.53, "C1–C12": 1.55, "C9–C12": 1.53}, "bader_charge_e": -0.63, "bader_charges_e": {"C1": -0.64, "C3": 0.02, "C6": 0.04, "C9": 0.04, "C12": 0.03}, "work_function_eV": {"clean": 5.01, "with_it": 4.58}, "largest_move_of_a_slab_atom_Å": 0.13, "structure_Å": "C1 0.00 0.00 1.93; H2 -1.10 0.06 1.96; C3 0.66 1.20 2.68; H4 -0.08 1.96 2.98; H5 1.38 1.74 2.02; C6 1.43 0.58 3.86; H7 0.78 0.52 4.75; H8 2.31 1.18 4.15; C9 1.79 -0.82 3.37; H10 2.10 -1.51 4.17; H11 2.61 -0.76 2.64; C12 0.50 -1.27 2.66; H13 0.68 -2.13 1.99; H14 -0.25 -1.60 3.41; Si(s) 0.56 0.10 0.10"}, "run_times": ["a search for a fragment's poses with the learned potential PET-MAD (94 atoms): 1,050 s on 16 vCPUs (Intel Xeon).", "relaxations with a learned potential, and not DFT (94 atoms): 11 s on one shared H100.", "rev-vdW-DF2 relaxation of a slab, 6 runs (80 to 94 atoms): 40 to 514 s each on 16 vCPUs (AMD EPYC, Intel Xeon).", "rev-vdW-DF2 single point on a slab, with a search for lower electronic states, 3 runs (80 to 94 atoms): 38 to 1,218 s each on 16 vCPUs (Intel Xeon).", "r²SCAN+rVV10 single point on a slab, with a search for lower electronic states, 2 runs (80 to 94 atoms): 396 to 477 s each on 16 vCPUs (Intel Xeon).", "optB88-vdW single point on a slab, with a search for lower electronic states, 2 runs (80 to 94 atoms): 35 to 122 s each on 16 vCPUs (AMD EPYC, Intel Xeon).", "RPBE single point on a slab, with a search for lower electronic states, 2 runs (80 to 94 atoms): 28 to 140 s each on 16 vCPUs (AMD EPYC).", "rev-vdW-DF2 force constants of an adsorbate by finite differences in the DFT code, 3 runs (94 atoms): 374 to 574 s each on 16 vCPUs (AMD EPYC)."]}